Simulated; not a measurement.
{"formula": "La3Ga3Al", "space_group": "C2/m", "property": "relaxed structure and formation energy", "method": {"name": "r²SCAN", "program": "dft", "known_error": "On alloys and other crystals with few anions or none in our tests, it missed measured formation enthalpies by 0.05 eV per atom and volumes by 1.5% on average. Its competing phases and elements may have used any of our builds. Put on one zero, their energies agreed within 0.13 meV per atom in nine of ten, but about one magnetic run in fifty ended in another state."}, "notes": ["A learned potential took the relaxation's first steps, and DFT finished it. No distortion of lower symmetry was looked for, except any that an order of spins or orbitals brings, so the crystal may be unstable against one.", "The hull is built from a list of measured and predicted phases of these elements, in the same method. Most of those were relaxed by a learned potential and then loosely by DFT, which in a few left the potential's cell as it was.", "The states at the Fermi level are averaged over about 0.1 eV.", "A label such as La1 counts that element's sites, in the structure's order.", "The formation energy is relative to double hcp La, α-Ga and fcc Al.", "Our list of phases has no other structure of this formula, so none was compared.", "r²SCAN can give a metal moments that are too large, or that the real one lacks, and can choose the wrong order."], "values": {"formation_energy_eV_per_atom": -0.67, "energy_above_hull_meV_per_atom": 21, "cohesive_energy_eV_per_atom": 4.08, "band_gap_eV": 0.0, "states_at_fermi_level_per_eV_per_atom": 0.57, "unenhanced_sommerfeld_coefficient_mJ_per_K2_per_mol_of_atoms": 1.34, "density_g_per_cm3": 5.95, "volume_Å3_per_atom": 26.05, "magnetic_order": "ferromagnetic", "kind_of_order_is_decided_in_this_method": true, "net_moment_μB_per_formula_unit": 0.91, "dimensions_of_bonding": 3, "is_polar": false, "nearest_neighbours_Å": {"Ga–Ga": 2.62, "Ga–Al": 2.64, "La–Ga": 3.19}, "neighbours": {"La1": "7 Ga at 3.23 to 3.58 Å, 4 Al (2 at 3.28, 1 at 3.45 and 1 at 3.57 Å) and 4 La (1 at 3.60, 2 at 4.01 and 1 at 4.04 Å)", "La2": "7 Ga (4 at 3.22, 2 at 3.29 and 1 at 3.43 Å) and 6 La at 3.89 to 4.06 Å", "La3": "6 Ga at 3.19 to 3.41 Å, 2 Al at 3.37 Å and 6 La at 3.89 to 4.04 Å", "Ga1": "3 Al (2 at 2.64 and 1 at 2.69 Å), 6 La at 3.21 to 3.58 Å and 1 Ga at 3.34 Å", "Ga2": "2 Ga at 2.62 and 2.65 Å (108° apart) and 7 La at 3.19 to 3.43 Å", "Ga3": "1 Ga at 2.65 Å, 1 Al at 2.65 Å (Ga–Ga–Al 112°) and 7 La at 3.22 to 3.41 Å", "Al": "4 Ga (2 at 2.64, 1 at 2.65 and 1 at 2.69 Å) and 6 La at 3.28 to 3.57 Å"}, "shortest_distances_of_other_pairs_Å": {"Al–Al": 3.81}, "lowest_mixture_of_other_formulas": [{"formula": "LaGa", "space_group": "Cmcm", "share_of_atoms": 0.571, "formation_energy_eV_per_atom": -0.69, "structure_is_from": "the Materials Project"}, {"formula": "LaGaAl", "space_group": "P-6m2", "share_of_atoms": 0.429, "formation_energy_eV_per_atom": -0.691, "structure_is_by_analogy": true}], "energy_above_that_mixture_meV_per_atom": 21}, "structure": {"cell": {"a": 11.666, "b": 4.501, "c": 14.777, "beta": 109.94}, "sites": [["La", "4i", 0.0222, 0, 0.3853], ["La", "4i", 0.1053, 0, 0.9217], ["La", "4i", 0.242, 0, 0.2251], ["Ga", "4i", 0.3477, 0, 0.4565], ["Ga", "4i", 0.4003, 0, 0.9243], ["Ga", "4i", 0.4629, 0, 0.7683], ["Al", "4i", 0.2704, 0, 0.6084]], "relaxed_in": "r²SCAN", "before_relaxation": {"source": "a calculated one from the Alexandria database", "space_group": "C2/m", "cell": {"a": 11.607, "b": 4.519, "c": 14.773, "beta": 110}, "sites": [["La", "4i", 0.0225, 0, 0.3847], ["La", "4i", 0.1062, 0, 0.9225], ["La", "4i", 0.2425, 0, 0.2257], ["Ga", "4i", 0.3527, 0, 0.4563], ["Ga", "4i", 0.3982, 0, 0.9242], ["Ga", "4i", 0.4657, 0, 0.7687], ["Al", "4i", 0.2692, 0, 0.6078]]}}, "notes_on_the_results": {"notes": ["The relaxed crystal is itself among the listed phases, one from Alexandria."]}, "run_times": {"relaxation_and_ground_state": ["The learned potential PET-MAD, first guess at the structure, which DFT may not use (14 atoms): 13 s on 4 vCPUs (Intel Xeon).", "r²SCAN single point, 2 runs (14 atoms): 21 s (108 k-points, light settings) and 33 s (36 k-points, spin-polarised) on 4 vCPUs (AMD EPYC).", "r²SCAN single point, 10 runs: from 14 s (14 atoms, 108 k-points, spin-polarised, light settings) to 46 s (14 atoms, 288 k-points, spin-polarised) on 16 vCPUs (AMD EPYC), summing to 4.8 min.", "r²SCAN relaxation, 2 runs (14 atoms, 120 k-points): 29 s (8 steps) and 60 s (spin-polarised, 7 steps) on 16 vCPUs (AMD EPYC).", "r²SCAN single point with band energies (14 atoms, 288 k-points, bands at 215 k-points, spin-polarised): 1.8 min on 16 vCPUs (AMD EPYC).", "Together these used 2.2 vCPU-hours."]}}